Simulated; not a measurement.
{"formula": "Ca2Mg2Pd15", "space_group": "R-3m", "property": "plasma frequency and Fermi velocity", "method": {"name": "r²SCAN", "program": "The DFT code and BoltzTraP2 26.3.1", "known_error": "In our tests on 28 metals, its plasma frequencies missed the measured ones by 13% in the median and were mostly too high, most of all in the magnets Fe and FeSn, at 1.7 and 2.6 times the measured."}, "notes": ["BoltzTraP2 interpolated the bands from 11964 irreducible k-points. The sums over the Fermi surface are at 300 K, without spin–orbit coupling. The plasma frequency is Drude's, unscreened. All electrons are taken to have one mean free path λ, which isn't calculated. Correlations that make electrons heavier are left out."], "structure": {"cell": {"a": 9.068, "c": 13.693}, "sites": [["Ca", "6c", 0, 0, 0.3518], ["Mg", "6c", 0, 0, 0.1028], ["Pd", "9d", 0.5, 0, 0.5], ["Pd", "18f", 0.3025, 0, 0], ["Pd", "18h", 0.1661, 0.8339, 0.4877]], "relaxed_in": "r²SCAN", "starting_structure": "a calculated one from the Alexandria database"}, "values": {"plasma_frequency_eV": 3.34, "rms_fermi_velocity_1e5_m_per_s": 2.76, "resistivity_times_mean_free_path_1e-16_ohm_m2": 14.4, "lowest_plasma_frequency_eV": 3.24, "highest_plasma_frequency_eV": 3.54, "resistivity_times_mean_free_path_along_best_axis_1e-16_ohm_m2": 12.8, "resistivity_times_mean_free_path_along_worst_axis_1e-16_ohm_m2": 15.4}, "ground_state": {"method": "r²SCAN", "program": "dft", "energy_above_hull_meV_per_atom": 69, "magnetic_order": "none"}, "notes_on_the_results": {"notes": ["The plasma frequency is 3.24 eV in the ab plane and 3.54 along c, with a root mean square of 3.34. On their own k-mesh, these sums have 0.96 states per eV and atom at the Fermi level.", "The resistivity times λ is 15.4 × 10⁻¹⁶ Ω m² in the ab plane and 12.8 along c, with a harmonic mean of 14.4."]}, "run_times": {"this_property": ["r²SCAN single point with band energies, 43 runs (19 atoms, 175 k-points): from 11 s (bands at 35 k-points) to 61 s (bands at 543 k-points) on 16 vCPUs (AMD EPYC), summing to 34 min.", "BoltzTraP2, band interpolation and Boltzmann transport, 5 runs (19 atoms, 10 bands): from 4 s (35 irreducible k-points) to 19 s (1,353 irreducible k-points) on 4 vCPUs (AMD EPYC), summing to 43 s.", "BoltzTraP2, band interpolation and Boltzmann transport, 2 runs (19 atoms, 10 bands): 67 s (3,984 irreducible k-points) and 7.2 min (11,964 irreducible k-points) on 32 vCPUs (AMD EPYC).", "Together these used 13 vCPU-hours."]}}